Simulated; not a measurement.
{"formula": "TiV3N4", "space_group": "Pm-3m", "property": "surface energy and work function", "of": {"face": "(2 1 0)", "terminations": ["V2N2, with TiVN2 at 0.94 Å beneath it as cut", "TiVN2, with V2N2 at 0.94 Å beneath it as cut"]}, "method": {"name": "r²SCAN on a slab", "program": "dft", "known_error": "In our r²SCAN tests on four faces of Fe and Ni, work functions were 0.25 to 1.0 eV too low, and Fe's mean surface energy matched measurement; other magnets' are untested."}, "notes": ["The slab was started in the crystal's magnetic order, and no other was tried at the face.", "The surface stress is rough: in our test on one face of a metal, it went from 0.8 to 1.9 N/m with the mesh and the thickness.", "The moments are sizes, for each element's outermost atoms, however deep those lie. Each is within a sphere whose radius is about 0.4 of its atom's shortest bond, so a change in that bond at the face changes the value by that alone.", "The cut breaks 25.6 Ti–V (2.95 to 2.96 Å), 25.6 V–V (2.95 to 2.96 Å), 23.1 V–N (2.09 Å) and 7.7 Ti–N (2.09 Å) bonds per nm², for the two new faces together.", "The slab's two sides differ, so its energy and stress are their means, and any pair of numbers is in the order of the terminations.", "The slab is bare and stoichiometric. A learned potential (PET-OMat) chose its cut and starting positions, from which r²SCAN relaxed it, with its middle held. A reconstruction may have been missed, and no other thickness was tried.", "The remaining notes are on the crystal's structure and ground state.", "r²SCAN can give a metal moments that are too large, or that the real one lacks, and can choose the wrong order."], "caution": "The crystal's structure or ground state is in some doubt; see the notes after the results.", "values": {"mean_surface_energy_J_per_m2": 2.11, "work_function_eV": [3.57, 3.2], "mean_tensile_surface_stress_averaged_over_directions_N_per_m": 2.4, "outer_atoms_move_out_from_slab_middle_A": [{"V": -0.26, "N": -0.03}, {"Ti": -0.2, "V": -0.26, "N": -0.03}], "moment_within_spheres_of_topmost_atoms_μB": [{"V": 0.77}, {"V": 0.77}], "their_moment_within_spheres_in_the_crystal_μB": [{"V": 1.34}, {"V": 1.34}]}, "structure": {"cell": {"a": 4.18}, "sites": [["Ti", "1a", 0, 0, 0], ["V", "3c", 0, 0.5, 0.5], ["N", "1b", 0.5, 0.5, 0.5], ["N", "3d", 0.5, 0, 0]], "relaxed_in": "r²SCAN", "starting_structure": "an ordered model of a disordered alloy, made by putting other elements into a structure from the Materials Project or the Crystallography Open Database and relaxing it with the learned potential PET-OMat", "slab": {"atoms": 96, "thickness_A": 11.2, "surface_cell": {"a": 8.36, "b": 10.2, "gamma": 113.8}}}, "ground_state": {"method": "r²SCAN", "program": "dft", "energy_above_hull_meV_per_atom": 70, "magnetic_order": "antiferromagnetic"}, "notes_on_the_results": {"notes": ["The remaining notes are on the crystal's structure and ground state.", "In its magnetic order, a distortion strains the crystal by up to 0.5%, which is averaged out in the structure that is given."]}, "run_times": {"this_property": ["The learned potential PET-OMat, first guess at the structure, which DFT may not use (16 atoms): 11 s on 4 vCPUs (AMD EPYC).", "The learned potential PET-OMat, screening and relaxations of candidate slabs, 4 runs: from 41 s (at most 96 atoms, 1 face) to 94 s (at most 157 atoms, 2 faces) on 16 vCPUs (AMD EPYC), summing to 4.8 min.", "r²SCAN relaxation in a fixed cell, 3 runs (spin-polarised, cell with vacuum): from 3.0 min (48 atoms, 49 k-points, 7 steps) to 10 min (96 atoms, 20 k-points, 7 steps) on 16 vCPUs (AMD EPYC), summing to 17 min.", "r²SCAN single point, 5 runs (spin-polarised): from 54 s (16 atoms, 1,470 k-points) to 4.0 min (64 atoms, 70 k-points, cell with vacuum) on 16 vCPUs (AMD EPYC), summing to 10 min.", "r²SCAN single point (96 atoms, 42 k-points, spin-polarised, cell with vacuum): 6.0 min on 32 vCPUs (AMD EPYC).", "r²SCAN relaxation in a fixed cell, with its SCF unconverged, 2 runs (96 atoms, 20 k-points, spin-polarised, cell with vacuum): 89 min to 2.3 h each on 16 vCPUs (AMD EPYC).", "r²SCAN relaxation in a fixed cell, out of memory (96 atoms, 20 k-points, spin-polarised, cell with vacuum): 4 s on 32 vCPUs (AMD EPYC).", "Together these used 72 vCPU-hours.", "These runs were for 4 cuts of its faces together."]}}